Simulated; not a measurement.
{"reaction": "In(OtBu)3 + NH3 → In(NH2)(OtBu)2 + tBuOH", "what": "Exchange of OtBu in tris(tert-butoxo)indium with NH3, in the gas", "ligands": {"OtBu": "tert-butoxo", "NH2": "amido"}, "about": "Each species is calculated as one uncharged molecule in vacuum, in its lowest form found, whatever its form in a real solid, liquid or vapour. Molecules are chosen to fill series, and some have never been made.", "series": ["Exchange of OtBu in M(OtBu)3 with NH3, in the gas", "Exchange of X in InX3 with NH3, in the gas", "Exchange of OtBu in In(OtBu)3 with a co-reactant, in the gas"], "method": {"program": "The DFT code, in Gaussian basis sets, with all electrons and scalar relativity (X2C).", "structures": "Shapes, conformers and spins were searched with the learned potential OrbMol-v2. The lowest few of each spin were then relaxed in PBE0-D3(BJ), which also gave the harmonic vibrations. That used x2c-TZVPPall on C and H, and the energies' basis on other atoms.", "energies": "Single points on those structures, each with a search for lower electronic states, in x2c-TZVPPall (quadruple zeta from K on) with added diffuse functions, and with no counterpoise correction. Open shells are unrestricted, and so is a singlet where that lowers it. Each species has the spin that is lowest in ωB97M-V, which is the main method. ωB97M(2) is a double hybrid.", "CCSD(T)": "On restricted Hartree–Fock orbitals, in x2c-TZVPPall, plus MP2's change on going to x2c-QZVPPall with added diffuse functions. Hf to Hg instead have cc-pwCVTZ-PP and cc-pwCVQZ-PP, with core potentials. The valence is correlated, with any shells just under it, and the rest is frozen. It isn't extrapolated to a complete basis.", "thermal_terms": "An ideal gas at 1 bar, of rigid rotors with PBE0-D3(BJ)'s unscaled harmonic vibrations. The entropy of modes under about 100 cm⁻¹ is damped by Grimme's formula. Only one conformer counts, so entropies and free energies of floppy molecules are rough. All the methods share these terms, and the spin–orbit shift.", "charges_and_bond_orders": "Intrinsic charges and spin populations come from the DFT code's own form of intrinsic atomic orbitals, and bond orders are Wiberg–Mayer indices in similar orbitals.", "spin_orbit_coupling": "Its shift is that of self-consistent two-component PBE0, in a triple-zeta basis with spin–orbit core potentials on heavy atoms. A light degenerate radical has its first-order lowering instead, and a free F, Cl or Br atom has its hydride's shift plus that lowering (an atom's from the DFT code's built-in PBE atom)."}, "check_against_measurements": "This reaction counts as unchecked, as the check had too few cases like it. On 30 measured exchange enthalpies (nearly all the mean, per ligand, of replacing all of a centre's halides, methyls or hydrides with HF or water), ωB97M-V is off by a mean of 5 kJ/mol (11%), and passes the marks that were set beforehand.", "check_of_the_search": "Of 139 random reactions that were searched again, with 2.5 times the effort and other random starts, 0 of 263 species and 2 of 32 saddles came out over 4 kJ/mol lower. The largest fall in a barrier was 41 kJ/mol (13%). The reaction enthalpies moved by a mean of 0.1 kJ/mol (0.04%). That leaves out 1 whose repeat hadn't ended.", "products_less_reactants": {"enthalpy_at_298_K_kJ_per_mol": {"ωB97M-V": 26.8, "PBE0-D3(BJ)": 24.5, "r²SCAN-D4": 31.9, "ωB97M(2)": 30.5, "CCSD(T)": 29.3}, "agreement": "The 5 values agree on its sign. They span 7 kJ/mol, or 28% of ωB97M-V's.", "its_parts_kJ_per_mol": {"ωB97M-V electronic energy": 27.7, "spin–orbit shift": 0.0, "PBE0-D3(BJ) zero-point energy": 2.4, "heating to 298 K": -3.3}, "PBE0-D3(BJ)_entropy_at_298_K_J_per_mol_K": 53, "ωB97M-V_Gibbs_energy_at_1_bar_kJ_per_mol": {"298 K": 11, "500 K": -2, "700 K": -17}, "D3(BJ)_dispersion's_part_of_PBE0's_value_kJ_per_mol": 9.0}, "barrier": {"path": "One step, in the reactant's spin, in which one molecule of the co-reactant binds to the centre, and passes a hydrogen to the leaving ligand's donor atom. No other mechanism was searched, and one may be faster. Any complex of the two reactants isn't calculated here. Where a Lewis acid meets a base such as NH3 or H2O, the barrier from their complex can be higher by 100 kJ/mol or more.", "search": "It's the lowest found in 48 tries with the learned potential OrbMol-v2, refined in PBE0-D3(BJ). Only the potential's own saddle, which lies close by, was followed downhill to both sides.", "check_against_measurements": "This kind of step is unchecked, as the check had no such case. A check on 9 measured activation energies (of β-hydride elimination from alkyls of B, Al and Ga, and of the decay of SiH4, Si2H6 and GeH4) missed its marks, as only 5 gave a saddle in PBE0. With ωB97M-V added for such saddles, 9 of the same cases give one, and ωB97M-V is off by a mean of 10 kJ/mol (6.3%), and most on Si2H6, whose saddle lies under its products. Its changes between like molecules are 83% off, and too few are clear for a verdict.", "notes": ["The saddle lies below the separate reactants, which first bind to each other.", "In enthalpy the saddle lies below the separate products, so parting those takes more than this barrier."], "from_the_separate_reactants_to_the_saddle_without_tunnelling": {"enthalpy_at_298_K_kJ_per_mol": {"ωB97M-V": -38.7, "PBE0-D3(BJ)": -43.9, "r²SCAN-D4": -43.5, "ωB97M(2)": -33.9}, "agreement": "The 4 values agree on its sign. They span 10 kJ/mol, or 26% of ωB97M-V's.", "its_parts_kJ_per_mol": {"ωB97M-V electronic energy": -32.4, "spin–orbit shift": 0.1, "PBE0-D3(BJ) zero-point energy": -1.3, "heating to 298 K": -5.1}, "PBE0-D3(BJ)_entropy_at_298_K_J_per_mol_K": -150, "ωB97M-V_Gibbs_energy_at_1_bar_kJ_per_mol": {"298 K": 6, "500 K": 36, "700 K": 66}, "D3(BJ)_dispersion's_part_of_PBE0's_value_kJ_per_mol": -15.3}, "saddle_in_PBE0-D3(BJ)": {"imaginary_wavenumber_cm⁻¹": 1097, "breaking": [{"bond": "N–H", "length_Å": 1.335, "order": 0.41}, {"bond": "In–O", "length_Å": 2.186, "order": 0.4}], "forming": [{"bond": "O–H", "length_Å": 1.188, "order": 0.43}, {"bond": "In–N", "length_Å": 2.159, "order": 0.57}], "moving_hydrogen's_intrinsic_charge_e": 0.34, "centre's_intrinsic_charge_e": 1.25, "atoms_Å": "In 0.000 0.000 0.000; C -0.385 0.212 -3.501; C 0.816 0.819 -2.783; C 2.048 0.764 -3.677; C 0.514 2.264 -2.400; O 1.129 0.051 -1.639; H -1.270 0.256 -2.861; H -0.183 -0.832 -3.745; H -0.611 0.748 -4.426; H 2.907 1.188 -3.156; H 1.891 1.319 -4.604; H 2.278 -0.273 -3.925; H 0.355 2.887 -3.284; H -0.398 2.321 -1.797; H 1.347 2.683 -1.831; C -3.330 -1.291 -0.749; C -3.269 -0.036 0.104; C -3.248 -0.400 1.583; C -4.437 0.886 -0.211; O -2.070 0.660 -0.238; H -4.250 -1.846 -0.559; H -2.487 -1.948 -0.520; H -3.294 -1.034 -1.809; H -2.388 -1.036 1.809; H -4.155 -0.941 1.860; H -3.194 0.500 2.199; H -5.388 0.402 0.018; H -4.428 1.157 -1.267; H -4.368 1.802 0.379; C 0.439 -3.359 -0.413; C 0.874 -2.708 0.895; C 2.329 -2.265 0.796; C 0.698 -3.683 2.051; O 0.044 -1.599 1.187; H 1.037 -4.245 -0.638; H -0.609 -3.659 -0.353; H 0.559 -2.660 -1.247; H 2.465 -1.575 -0.044; H 2.997 -3.113 0.632; H 2.630 -1.764 1.718; H 1.304 -4.581 1.908; H 0.994 -3.208 2.988; H -0.349 -3.978 2.133; N -0.448 1.792 1.118; H -1.592 1.425 0.535; H -0.025 2.667 0.841; H -0.397 1.715 2.125"}}, "rates": {"method": "Transition-state theory for this one path, with no tunnelling or recrossing, for a free precursor molecule in 100 Pa of the co-reactant. It's capped where the step or its reverse would outrun the collisions of hard spheres 5 Å across. Where the two bind by over about 90 kJ/mol, most of the precursor can be held as their complex, and reacts more slowly than this. It's the forward rate alone, in the high-pressure limit, so a small molecule at a reactor's pressure can be far slower, and a surface far faster. The rates aren't checked against measurements, and an error of 10 kJ/mol changes one 8-fold at 300 °C. The methods share their entropies, whose error can be tenfold too, and isn't in the spread.", "200 °C": {"log10_of_the_rate_per_s": {"ωB97M-V": 6.4, "PBE0-D3(BJ)": 7.0, "r²SCAN-D4": 6.2, "ωB97M(2)": 5.9}, "spread_across_methods_in_powers_of_ten": 1.1, "at the cap that the reactants' meeting sets": ["PBE0-D3(BJ)"], "in_ωB97M-V": {"set_by": "the saddle", "ΔH_kJ_per_mol": -38, "log10_of_the_prefactor_of_exp(−ΔH/RT)_per_s": 2.2}}, "300 °C": {"log10_of_the_rate_per_s": {"ωB97M-V": 5.8, "PBE0-D3(BJ)": 6.2, "r²SCAN-D4": 6.2, "ωB97M(2)": 5.3}, "spread_across_methods_in_powers_of_ten": 0.9, "in_ωB97M-V": {"set_by": "the saddle", "ΔH_kJ_per_mol": -38, "log10_of_the_prefactor_of_exp(−ΔH/RT)_per_s": 2.3}}, "400 °C": {"log10_of_the_rate_per_s": {"ωB97M-V": 5.3, "PBE0-D3(BJ)": 5.7, "r²SCAN-D4": 5.7, "ωB97M(2)": 4.9}, "spread_across_methods_in_powers_of_ten": 0.8, "in_ωB97M-V": {"set_by": "the saddle", "ΔH_kJ_per_mol": -37, "log10_of_the_prefactor_of_exp(−ΔH/RT)_per_s": 2.5}}}, "species": [{"species": "In(OtBu)3", "name": "tris(tert-butoxo)indium", "formula": "C12H27InO3", "spin": "singlet", "starts_relaxed": {"by the learned potential": 48, "by DFT, until clearly higher": 1}, "in_PBE0-D3(BJ)": {"bonds_to_the_centre": [{"ligand": "OtBu", "count": 3, "distances_Å": {"In–O": 1.98}, "bond_order": 0.78, "relaxed_force_constant_N_per_m": 287, "ligand's_intrinsic_charge_e": -0.43}], "angles_degrees": {"O–In–O": [120]}, "centre's_charge_e": {"intrinsic": 1.28, "Bader": 1.81}, "dipole_moment_D": 0.01, "highest_filled_level_eV": -7.45, "orbital_gap_eV": 6.08, "zero_point_energy_kJ_per_mol": 986.5, "entropy_at_298_K_J_per_mol_K": 637, "strongest_harmonic_infrared_bands_[cm⁻¹,km/mol]": [[977, 414], [1215, 441], [1388, 125], [3107, 149], [3134, 240]], "atoms_Å": "In 0.000 0.000 0.000; C 0.188 1.139 -3.162; C 1.326 1.484 -2.210; C 2.648 1.540 -2.961; C 1.049 2.815 -1.521; O 1.476 0.457 -1.239; H -0.766 1.106 -2.625; H 0.369 0.166 -3.623; H 0.092 1.883 -3.955; H 3.462 1.764 -2.269; H 2.627 2.309 -3.736; H 2.853 0.577 -3.431; H 0.990 3.633 -2.243; H 0.094 2.780 -0.987; H 1.846 3.041 -0.810; C -3.227 -0.786 0.564; C -2.797 0.662 0.768; C -2.381 0.888 2.216; C -3.926 1.609 0.387; O -1.720 0.976 -0.104; H -4.095 -1.035 1.179; H -2.420 -1.469 0.846; H -3.487 -0.955 -0.483; H -1.573 0.202 2.494; H -3.211 0.711 2.902; H -2.036 1.915 2.350; H -4.807 1.440 1.009; H -4.203 1.460 -0.658; H -3.604 2.644 0.511; C 1.758 -2.869 0.137; C 1.471 -2.143 1.445; C 2.606 -1.182 1.774; C 1.278 -3.143 2.577; O 0.245 -1.431 1.346; H 2.665 -3.474 0.208; H 0.925 -3.527 -0.116; H 1.906 -2.152 -0.676; H 2.752 -0.467 0.958; H 3.550 -1.713 1.916; H 2.379 -0.634 2.690; H 2.178 -3.743 2.728; H 1.048 -2.618 3.505; H 0.448 -3.812 2.347"}}, {"species": "NH3", "name": "ammonia", "formula": "H3N", "smiles": "N", "spin": "singlet"}, {"species": "In(NH2)(OtBu)2", "name": "amidobis(tert-butoxo)indium", "formula": "C8H20InNO2", "spin": "singlet", "starts_relaxed": {"by the learned potential": 40, "by DFT, until clearly higher": 2}, "in_PBE0-D3(BJ)": {"bonds_to_the_centre": [{"ligand": "NH2", "count": 1, "distances_Å": {"In–N": 2.019}, "bond_order": 0.93, "relaxed_force_constant_N_per_m": 244, "ligand's_intrinsic_charge_e": -0.35}, {"ligand": "OtBu", "count": 1, "distances_Å": {"In–O": 1.99}, "bond_order": 0.74, "relaxed_force_constant_N_per_m": 274, "ligand's_intrinsic_charge_e": -0.45}, {"ligand": "OtBu", "count": 1, "distances_Å": {"In–O": 1.977}, "bond_order": 0.8, "relaxed_force_constant_N_per_m": 294, "ligand's_intrinsic_charge_e": -0.44}], "angles_degrees": {"N–In–O": [118, 127], "O–In–O": [115]}, "centre's_charge_e": {"intrinsic": 1.24, "Bader": 1.74}, "dipole_moment_D": 1.91, "highest_filled_level_eV": -7.25, "orbital_gap_eV": 5.98, "zero_point_energy_kJ_per_mol": 723.3, "entropy_at_298_K_J_per_mol_K": 559, "strongest_harmonic_infrared_bands_[cm⁻¹,km/mol]": [[468, 138], [986, 256], [1218, 222], [1387, 85], [3134, 165]], "atoms_Å": "In 0.000 0.000 0.000; N -0.046 1.761 -0.986; H -0.943 1.996 -1.388; H 0.663 1.882 -1.695; C 3.863 -1.722 0.674; C 2.925 -0.694 0.054; C 3.009 -0.766 -1.466; C 3.288 0.704 0.540; O 1.623 -1.043 0.486; H 4.901 -1.533 0.391; H 3.587 -2.724 0.345; H 3.786 -1.686 1.762; H 2.338 -0.033 -1.927; H 2.719 -1.760 -1.810; H 4.019 -0.555 -1.826; H 2.614 1.455 0.114; H 4.306 0.977 0.254; H 3.211 0.753 1.627; C -1.259 -3.055 0.779; C -1.776 -1.846 1.548; C -3.250 -2.024 1.885; C -0.963 -1.648 2.822; O -1.702 -0.683 0.738; H -0.198 -2.933 0.542; H -1.365 -3.973 1.362; H -1.820 -3.173 -0.151; H -3.621 -1.145 2.413; H -3.407 -2.902 2.514; H -3.831 -2.142 0.968; H -1.312 -0.760 3.353; H -1.055 -2.506 3.490; H 0.098 -1.526 2.583"}}, {"species": "tBuOH", "name": "tert-butanol", "formula": "C4H10O", "smiles": "CC(C)(C)O", "spin": "singlet"}], "run_times": ["search over shapes, conformers and spins, with the learned potential OrbMol-v2, 4 runs (4 to 43 atoms): 11 to 438 s each on 4 vCPUs (AMD EPYC).", "PBE0-D3(BJ) relaxations and vibrations, in the DFT code, 2 runs (32 to 43 atoms): 334 to 503 s each on 16 vCPUs (AMD EPYC).", "single points in four functionals, with PBE0's charges and bond orders, in the DFT code, 3 runs (32 to 47 atoms): 167 to 450 s each on 16 vCPUs (AMD EPYC).", "PBE0-D3(BJ) relaxations and vibrations, in the DFT code, 2 runs (4 to 15 atoms): 7 to 30 s each on 4 vCPUs (AMD EPYC).", "single points in four functionals, with PBE0's charges and bond orders, in the DFT code, 2 runs (4 to 15 atoms): 15 to 38 s each on 4 vCPUs (AMD EPYC).", "PBE0 single points without and with spin–orbit coupling, in the DFT code, 3 runs (32 to 47 atoms): 20 to 51 s each on 16 vCPUs (AMD EPYC).", "CCSD(T) in a triple-zeta basis, and MP2 in a quadruple-zeta one, in the DFT code, 2 runs (32 to 43 atoms): 48 to 175 s each on one H200.", "PBE0 single points without and with spin–orbit coupling, in the DFT code, 2 runs (4 to 15 atoms): 3 to 5 s each on 4 vCPUs (AMD EPYC).", "CCSD(T) in a triple-zeta basis, and MP2 in a quadruple-zeta one, in the DFT code (4 atoms): 3 s on 4 vCPUs (AMD EPYC).", "CCSD(T) in a triple-zeta basis, and MP2 in a quadruple-zeta one, in the DFT code (15 atoms): 28 s on 16 vCPUs (AMD EPYC).", "search for the saddle point, with the learned potential OrbMol-v2 (47 atoms): 2,525 s on 4 vCPUs (AMD EPYC).", "PBE0-D3(BJ) saddle search and vibrations, in the DFT code (47 atoms): 626 s on 16 vCPUs (AMD EPYC)."]}